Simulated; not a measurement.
{"formula": "SrMnN3", "space_group": "Cmcm", "property": "phonon spectrum", "method": {"name": "harmonic phonons by finite displacements in r²SCAN", "program": "Our DFT code for the forces and phonopy 4.13 for the interpolation, with our own scripts for the force constants and sums", "known_error": "In our tests of r²SCAN, 11 of 136 crystals with a measured structure had an imaginary mode, and in 7 crystals whose lowest mode was at 20i to 73i cm⁻¹, VASP's lay within 9 cm⁻¹ of it."}, "notes": ["The force constants are from frozen waves at 6 distinct wavevectors, on a superlattice that is at least 8 Å across.", "The electrons are smeared by 0.15 eV, which weakens any anomaly that comes from the Fermi surface.", "The zone's boundary is listed only where a wave doubles the cell.", "The k-points can move a metal's low modes far: in our tests a denser mesh raised one by half in one metal, and made a large imaginary one real in another.", "The dispersion's lines are in the reciprocal axes of the conventional cell, and run from Γ up to the wave that doubles the primitive cell. A point with * is interpolated, which is least sure for the lowest branches, and can make a real mode imaginary. On a superlattice under 10 Å across, a low mode with * can be off by half or more, as one was in our test of HfVGe.", "A negative frequency is an imaginary one.", "Wavevectors q are in the reciprocal axes of the conventional cell. After ≡ comes the shortest equivalent one.", "The remaining notes are on the crystal's structure and ground state.", "r²SCAN can give a metal moments that are too large, or that the real one lacks, and can choose the wrong order."], "caution": "Some of these results are doubtful; see the notes after them.", "values": {"has_imaginary_modes": true, "most_imaginary_frequency_cm-1": -134, "most_imaginary_at": "q = (1, 0, 0) ≡ (0, 1, 0)", "highest_frequency_cm-1": 1401, "optical_frequencies_at_gamma_cm-1": [-129, 62, 96, 98, 108, 119, 121, 125, 132, 170, 195, 252, 259, 273, 283, 357, 359, 370, 412, 441, 478, 525, 532, 713, 827, 1352, 1372], "frequencies_at_zone_boundary_cm-1": {"q = (1, 0, 0) ≡ (0, 1, 0)": [-134, 11, 51, 88, 89, 102, 108, 111, 113, 120, 134, 150, 168, 187, 198, 246, 280, 316, 341, 358, 365, 410, 443, 481, 524, 529, 684, 827, 1316, 1401], "q = (1, 0, 1/2) ≡ (0, 1, 1/2)": [-103, -103, 82, 82, 89, 89, 108, 108, 114, 114, 140, 140, 232, 232, 266, 266, 297, 297, 346, 346, 347, 347, 470, 470, 536, 536, 727, 727, 1354, 1354], "q = (0, 0, 1/2)": [-56, -56, 54, 54, 82, 82, 86, 86, 130, 130, 154, 154, 210, 210, 263, 263, 273, 273, 359, 359, 383, 383, 461, 461, 535, 535, 726, 726, 1346, 1346], "q = (1/2, 1/2, 0)": [78, 83, 90, 107, 109, 111, 120, 131, 137, 141, 166, 205, 206, 231, 279, 301, 302, 316, 375, 408, 418, 419, 423, 436, 534, 539, 788, 825, 1315, 1370], "q = (1/2, 1/2, 1/2)": [81, 81, 110, 110, 114, 114, 137, 137, 156, 156, 199, 199, 225, 225, 288, 288, 325, 325, 412, 412, 416, 416, 425, 425, 504, 504, 753, 753, 1320, 1320]}, "dispersion_cm-1": {"(ζ, 0, 0)": {"ζ = 0": [-129, 0, 0, 0, 62, 96, 98, 108, 119, 121, 125, 132, 170, 195, 252, 259, 273, 283, 357, 359, 370, 412, 441, 478, 525, 532, 713, 827, 1352, 1372], "ζ = 1/2*": [78, 84, 90, 97, 108, 116, 126, 132, 139, 149, 163, 181, 223, 231, 278, 301, 302, 316, 375, 409, 417, 419, 423, 436, 534, 539, 788, 825, 1315, 1370], "ζ = 1": [-134, 11, 51, 88, 89, 102, 108, 111, 113, 120, 134, 150, 168, 187, 198, 246, 280, 316, 341, 358, 365, 410, 443, 481, 524, 529, 684, 827, 1316, 1401]}, "(0, ζ, 0)": {"ζ = 0": [-129, 0, 0, 0, 62, 96, 98, 108, 119, 121, 125, 132, 170, 195, 252, 259, 273, 283, 357, 359, 370, 412, 441, 478, 525, 532, 713, 827, 1352, 1372], "ζ = 1/2*": [-131, -30, 38, 78, 81, 92, 99, 111, 111, 121, 126, 141, 168, 190, 226, 265, 274, 290, 358, 360, 363, 411, 442, 480, 525, 531, 699, 827, 1330, 1391], "ζ = 1": [-134, 11, 51, 88, 89, 102, 108, 111, 113, 120, 134, 150, 168, 187, 198, 246, 280, 316, 341, 358, 365, 410, 443, 481, 524, 529, 684, 827, 1316, 1401]}, "(0, 0, ζ)": {"ζ = 0": [-129, 0, 0, 0, 62, 96, 98, 108, 119, 121, 125, 132, 170, 195, 252, 259, 273, 283, 357, 359, 370, 412, 441, 478, 525, 532, 713, 827, 1352, 1372], "ζ = 1/4*": [-109, 30, 37, 51, 69, 76, 94, 110, 116, 126, 131, 171, 178, 220, 236, 240, 307, 322, 324, 325, 380, 423, 441, 473, 529, 534, 708, 787, 1346, 1362], "ζ = 1/2": [-56, -56, 54, 54, 82, 82, 86, 86, 130, 130, 154, 154, 210, 210, 263, 263, 273, 273, 359, 359, 383, 383, 461, 461, 535, 535, 726, 726, 1346, 1346]}}, "density_of_states": {"bin_width_cm-1": 100, "percent_of_modes": [14, 24, 18, 12, 11, 6, 0, 5, 1, 0, 0, 0, 0, 7, 0], "percent_imaginary": 1.8}, "mean_frequency_cm-1": null, "zero_point_energy_meV_per_atom": null, "vibrational_entropy_J_per_K_mol_atoms": null, "isochoric_heat_capacity_J_per_K_mol_atoms": null}, "structure": {"cell": {"a": 4.094, "b": 11.976, "c": 5.558}, "sites": [["Sr", "4c", 0, 0.3741, 0.25], ["Mn", "4c", 0, 0.0901, 0.25], ["N", "4a", 0, 0, 0], ["N", "8g", 0.1536, 0.6857, 0.25]], "relaxed_in": "r²SCAN", "starting_structure": "a calculated one from the Alexandria database"}, "ground_state": {"method": "r²SCAN", "program": "our DFT code", "energy_above_hull_meV_per_atom": 65, "magnetic_order": "antiferromagnetic"}, "notes_on_the_results": {"notes": ["The imaginary modes weren't calculated again with more k-points, although too few can make one where the bands are steep.", "There are imaginary modes at 4 of the 6 wavevectors that were calculated. The lowest calculated mode is 134i cm⁻¹ at the zone-boundary point q = (1, 0, 0) ≡ (0, 1, 0). It has 96% of its kinetic energy on N. N moves furthest. So in r²SCAN the crystal would distort at 0 K, but that functional can invent such a mode in a magnetic metal. In our test it gave a stable ferromagnet (hcp Co) a mode of about 250i cm⁻¹ in two codes, where PBEsol has a real one at 266 cm⁻¹.", "The sums over the modes don't count as values, since they need every mode to be real. With every imaginary mode, which is 1.8% of all, taken as a real one of the same size, the sums over the zone give a mean frequency of 354 cm⁻¹, a zero-point energy of 65.9 meV per atom, and at 298 K an entropy of 24.1 and a heat capacity of 19.4 J/(K·mol of atoms). The lowest gap in the spectrum runs from 539 to 684 cm⁻¹.", "The forces are those of its calculated antiferromagnetic order at 0 K.", "The remaining notes are on the crystal's structure and ground state.", "Without a U, r²SCAN may turn an insulating nitride with moments into a metal: in our tests HSE06 opened a gap of over 0.3 eV in 12 of 40 such metals."]}, "run_times": {"this_property": ["Our DFT code, r²SCAN single point, 48 runs (spin-polarised): from 30 s (10 atoms, 512 k-points) to 94 s (20 atoms, 256 k-points) on 16 vCPUs (AMD EPYC), summing to 47 min.", "phonopy, phonon spectrum and thermal properties from given force constants (10 atoms): 2 s on 4 vCPUs (AMD EPYC).", "phonopy, phonon density of states from given force constants (10 atoms): 2 s on 4 vCPUs (AMD EPYC).", "phonopy, phonon dispersion from given force constants (10 atoms): 1 s on 4 vCPUs (AMD EPYC).", "Together these used 12 vCPU-hours."]}}